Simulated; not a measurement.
{"formula": "Fe6Ga5", "space_group": "C2/m", "property": "phonon spectrum", "method": {"name": "harmonic phonons by finite displacements in r²SCAN", "program": "The DFT code for the forces and phonopy 4.13 for the interpolation, with our own scripts for the force constants and sums", "known_error": "In our tests on crystals that r²SCAN makes magnetic metals, the highest optical frequency at Γ, without any longitudinal shift, was typically 4% from the measured one and at worst 19% (12 crystals), but it gave a stable ferromagnet (hcp Co) a large imaginary mode in two programs."}, "notes": ["The force constants are from frozen waves at 6 distinct wavevectors, on a superlattice that is at least 12 Å across.", "The electrons are smeared by 0.15 eV, which weakens any anomaly that comes from the Fermi surface.", "The sums over the modes are given whether or not the crystal survives to each temperature, and leave out anharmonicity, thermal expansion, the electrons' part and the spins' part.", "The k-points can move a metal's low modes far: in our tests a denser mesh raised one by half in one metal, and made a large imaginary one real in another.", "An instability that the Fermi surface causes between the calculated wavevectors could be missed, as could a weak one to a uniform strain.", "The Debye temperature is that of a Debye spectrum with the same mean frequency, and can lie far from the usual one, which rests on the sound waves.", "The dispersion's lines are in the reciprocal axes of the conventional cell, and run from Γ up to the wave that doubles the primitive cell. A point with * is interpolated, which is least sure for the lowest branches, and can make a real mode imaginary.", "Wavevectors q are in the reciprocal axes of the conventional cell.", "The remaining notes are on the crystal's structure and ground state.", "r²SCAN puts the magnetic metals Cr, Fe and Co too low in energy beside many of their compounds, so one that has been made can seem unstable, most of all where that element is among its competing phases.", "r²SCAN can give a metal moments that are too large, or that the real one lacks, and can choose the wrong order."], "values": {"has_imaginary_modes": false, "highest_frequency_cm-1": 303, "optical_frequencies_at_gamma_cm-1": [74, 76, 78, 79, 86, 97, 97, 98, 99, 100, 115, 118, 122, 124, 132, 134, 139, 140, 142, 142, 152, 156, 162, 163, 168, 170, 173, 174, 175, 180, 181, 181, 190, 190, 193, 197, 201, 202, 212, 213, 215, 223, 224, 226, 231, 232, 237, 241, 243, 244, 252, 252, 253, 259, 263, 264, 268, 270, 272, 276, 291, 292, 298], "frequencies_at_zone_boundary_cm-1": {"q = (1/2, 1/2, 0)": [55, 68, 70, 71, 80, 82, 88, 89, 91, 92, 98, 100, 111, 115, 115, 122, 125, 129, 130, 131, 133, 138, 143, 146, 148, 154, 158, 162, 164, 168, 173, 177, 182, 182, 188, 193, 199, 203, 205, 210, 214, 214, 216, 216, 222, 223, 224, 226, 228, 234, 237, 241, 241, 247, 251, 252, 254, 257, 262, 272, 273, 277, 281, 286, 293, 297], "q = (0, 0, 1/2)": [58, 61, 62, 71, 73, 77, 84, 85, 91, 94, 95, 103, 112, 112, 114, 121, 122, 124, 129, 137, 146, 146, 150, 153, 155, 158, 160, 160, 167, 168, 170, 174, 179, 180, 180, 190, 194, 198, 198, 200, 203, 203, 211, 217, 220, 221, 223, 231, 235, 238, 239, 242, 244, 246, 258, 259, 261, 261, 264, 268, 270, 274, 276, 288, 295, 299], "q = (1/2, 1/2, 1/2)": [62, 67, 72, 79, 82, 84, 86, 88, 93, 95, 99, 105, 108, 109, 118, 120, 124, 126, 127, 131, 134, 135, 144, 144, 148, 149, 165, 168, 172, 175, 176, 180, 180, 183, 190, 190, 193, 197, 200, 200, 203, 211, 212, 217, 219, 222, 223, 227, 230, 232, 237, 238, 238, 247, 251, 257, 258, 263, 264, 269, 274, 277, 279, 284, 296, 298], "q = (1, 0, 0)": [63, 66, 69, 72, 80, 81, 89, 92, 92, 94, 102, 105, 109, 110, 112, 119, 128, 128, 131, 132, 137, 138, 146, 149, 154, 159, 160, 166, 166, 172, 176, 177, 179, 191, 193, 197, 200, 201, 204, 204, 205, 210, 212, 213, 216, 224, 225, 226, 228, 231, 237, 242, 243, 247, 251, 259, 261, 262, 264, 266, 267, 267, 279, 287, 294, 303], "q = (1, 0, 1/2)": [67, 70, 74, 79, 79, 80, 89, 90, 96, 100, 107, 108, 109, 109, 114, 118, 121, 123, 130, 132, 132, 142, 146, 146, 154, 155, 156, 160, 162, 169, 175, 177, 178, 192, 194, 196, 202, 203, 203, 205, 211, 211, 212, 217, 222, 224, 226, 226, 228, 229, 236, 240, 244, 244, 246, 246, 250, 263, 265, 266, 269, 275, 280, 292, 296, 302]}, "dispersion_cm-1": {"(ζ, 0, 0)": {"ζ = 0": [0, 0, 0, 74, 76, 78, 79, 86, 97, 97, 98, 99, 100, 115, 118, 122, 124, 132, 134, 139, 140, 142, 142, 152, 156, 162, 163, 167, 170, 173, 174, 175, 180, 181, 181, 190, 190, 193, 197, 201, 202, 212, 213, 215, 223, 224, 226, 231, 232, 237, 241, 243, 245, 252, 252, 253, 259, 263, 264, 268, 270, 272, 276, 291, 292, 298], "ζ = 1/2*": [44, 46, 72, 75, 76, 79, 82, 87, 96, 97, 99, 106, 108, 113, 120, 121, 126, 126, 131, 133, 135, 138, 140, 149, 151, 153, 154, 162, 164, 171, 177, 178, 186, 187, 191, 191, 198, 198, 205, 205, 208, 212, 216, 217, 220, 220, 225, 226, 232, 235, 238, 239, 243, 248, 248, 257, 258, 263, 267, 268, 272, 279, 279, 282, 290, 300], "ζ = 1": [63, 66, 69, 72, 80, 81, 89, 92, 92, 94, 102, 105, 109, 110, 112, 119, 128, 128, 131, 132, 137, 138, 146, 149, 154, 159, 160, 166, 166, 172, 176, 177, 179, 191, 193, 197, 200, 201, 204, 204, 205, 210, 212, 213, 216, 224, 225, 226, 228, 231, 237, 242, 243, 247, 251, 259, 261, 262, 264, 266, 267, 267, 279, 287, 294, 303]}, "(0, ζ, 0)": {"ζ = 0": [0, 0, 0, 74, 76, 78, 79, 86, 97, 97, 98, 99, 100, 115, 118, 122, 124, 132, 134, 139, 140, 142, 142, 152, 156, 162, 163, 167, 170, 173, 174, 175, 180, 181, 181, 190, 190, 193, 197, 201, 202, 212, 213, 215, 223, 224, 226, 231, 232, 237, 241, 243, 245, 252, 252, 253, 259, 263, 264, 268, 270, 272, 276, 291, 292, 298], "ζ = 1/2*": [52, 58, 70, 70, 77, 79, 87, 89, 93, 95, 99, 101, 109, 109, 114, 118, 122, 127, 128, 131, 139, 139, 147, 153, 154, 158, 161, 162, 164, 172, 174, 179, 181, 185, 188, 190, 191, 200, 200, 206, 210, 214, 217, 220, 220, 220, 224, 226, 233, 234, 237, 241, 241, 246, 251, 253, 255, 256, 263, 271, 271, 273, 277, 293, 294, 298], "ζ = 1": [63, 66, 69, 72, 80, 81, 89, 92, 92, 94, 102, 105, 109, 110, 112, 119, 128, 128, 131, 132, 137, 138, 146, 149, 154, 159, 160, 166, 166, 172, 176, 177, 179, 191, 193, 197, 200, 201, 204, 204, 205, 210, 212, 213, 216, 224, 225, 226, 228, 231, 237, 242, 243, 247, 251, 259, 261, 262, 264, 266, 267, 267, 279, 287, 294, 303]}, "(0, 0, ζ)": {"ζ = 0": [0, 0, 0, 74, 76, 78, 79, 86, 97, 97, 98, 99, 100, 115, 118, 122, 124, 132, 134, 139, 140, 142, 142, 152, 156, 162, 163, 167, 170, 173, 174, 175, 180, 181, 181, 190, 190, 193, 197, 201, 202, 212, 213, 215, 223, 224, 226, 231, 232, 237, 241, 243, 245, 252, 252, 253, 259, 263, 264, 268, 270, 272, 276, 291, 292, 298], "ζ = 1/4*": [32, 34, 57, 73, 77, 78, 81, 87, 88, 92, 98, 99, 107, 107, 118, 120, 125, 127, 133, 139, 143, 145, 152, 155, 156, 159, 163, 167, 168, 169, 170, 175, 177, 181, 181, 187, 193, 195, 196, 199, 202, 206, 211, 220, 222, 223, 225, 231, 234, 237, 240, 243, 243, 247, 256, 257, 259, 262, 266, 267, 271, 273, 275, 289, 294, 299], "ζ = 1/2": [58, 61, 62, 71, 73, 77, 84, 85, 91, 94, 95, 103, 112, 112, 114, 121, 122, 124, 129, 137, 146, 146, 150, 153, 155, 158, 160, 160, 167, 168, 170, 174, 179, 180, 180, 190, 194, 198, 198, 200, 203, 203, 211, 217, 220, 221, 223, 231, 235, 238, 239, 242, 244, 246, 258, 259, 261, 261, 264, 268, 270, 274, 276, 288, 295, 299]}}, "density_of_states": {"bin_width_cm-1": 20, "percent_of_modes": [0, 0, 1, 6, 9, 7, 9, 8, 8, 9, 10, 10, 9, 9, 4, 1]}, "mean_frequency_cm-1": 179, "mean_frequency_by_element_cm-1": {"Fe": 195, "Ga": 160}, "debye_temperature_of_the_mean_frequency_K": 343, "widest_gap_cm-1": 0, "zero_point_energy_meV_per_atom": 33.3, "vibrational_free_energy_meV_per_atom": {"50 K": 33, "100 K": 30, "200 K": 13, "298 K": -15, "600 K": -143, "1000 K": -372}, "vibrational_entropy_J_per_K_mol_atoms": {"50 K": 2.6, "100 K": 9.7, "200 K": 22.6, "298 K": 31.6, "600 K": 48.4, "1000 K": 61.0}, "isochoric_heat_capacity_J_per_K_mol_atoms": {"50 K": 6.0, "100 K": 14.8, "200 K": 21.5, "298 K": 23.3, "600 K": 24.5, "1000 K": 24.8}, "isochoric_specific_heat_at_298_K_J_per_g_K": 0.375, "mean_on_site_force_constant_N_per_m": {"Fe": 137, "Ga": 125}, "rms_displacement_along_one_axis_at_298_K_Å": {"Fe": 0.078, "Ga": 0.088}, "rms_displacement_along_one_axis_at_0_K_Å": {"Fe": 0.043, "Ga": 0.043}, "rms_displacement_by_axis_at_298_K_Å": {"Fe": {"a": 0.077, "b": 0.08, "c": 0.078}, "Ga": {"a": 0.086, "b": 0.088, "c": 0.092}}}, "structure": {"cell": {"a": 10.052, "b": 7.88, "c": 7.648, "beta": 107.08}, "sites": [["Fe", "4e", 0.25, 0.25, 0], ["Fe", "4g", 0, 0.207, 0], ["Fe", "4i", 0.1082, 0, 0.8112], ["Fe", "4i", 0.3678, 0, 0.4944], ["Fe", "8j", 0.2236, 0.2753, 0.3298], ["Ga", "4i", 0.1183, 0, 0.4726], ["Ga", "4i", 0.1878, 0, 0.1613], ["Ga", "4i", 0.3745, 0, 0.9055], ["Ga", "8j", 0.0387, 0.3026, 0.7049]], "relaxed_in": "r²SCAN", "starting_structure": "a calculated one from the Materials Project"}, "ground_state": {"method": "r²SCAN", "program": "dft", "energy_above_hull_meV_per_atom": 11, "magnetic_order": "ferromagnetic"}, "notes_on_the_results": {"notes": ["The zone's boundary is listed only where a wave doubles the cell. The softest mode there has 64% of its kinetic energy on Ga and 36% on Fe. Ga moves furthest.", "The spectrum has no gap wider than 6 cm⁻¹.", "The forces are those of its calculated ferromagnetic order at 0 K."]}, "run_times": {"this_property": ["r²SCAN single point, 170 runs (spin-polarised): from 42 s (22 atoms, 144 k-points) to 7.9 min (44 atoms, 72 k-points) on 16 vCPUs, summing to 10 h.", "phonopy, phonon spectrum and thermal properties from given force constants (22 atoms): 2 s on 4 vCPUs (AMD EPYC).", "phonopy, phonon density of states from given force constants (22 atoms): 2 s on 4 vCPUs (AMD EPYC).", "phonopy, phonon dispersion from given force constants (22 atoms): 1 s on 4 vCPUs (AMD EPYC).", "Together these used 165 vCPU-hours."]}}